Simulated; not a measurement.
{"formula": "Zr4AlPN2", "space_group": "P-6m2", "property": "Bader charges", "method": {"name": "r²SCAN, with Bader's analysis of the density", "program": "our DFT code", "known_error": "In our tests on over 100 crystals, our DFT code's and VASP's mean charges of an element differed by 0.01 e in the median, and by about 0.3 e at most, in perchlorates, where our DFT code's match a calculation with all the electrons."}, "notes": ["Sites are numbered by element in the order of the structure's list, and are given only where an element's atoms differ by 0.05 e or more.", "A Bader charge is not an oxidation state: in a salt it's usually smaller, and in an alloy it also counts how the atoms share the space.", "Our own script averages the atoms' charges, and gives any maximum of the density on a bond between two like atoms of a non-metal or metalloid to those atoms.", "Electrons between the atoms, as in an electride, count as an atom's unless the density has a maximum there."], "values": {"mean_charges_e": {"Zr": 1.62, "Al": -0.98, "P": -1.6, "N": -1.96}, "charges_of_unlike_sites_e": {"Zr1": 1.77, "Zr2": 1.48}, "mean_basin_volumes_Å3": {"Zr": 13.8, "Al": 25.1, "P": 20.9, "N": 12.9}}, "structure": {"cell": {"a": 3.333, "c": 13.179}, "sites": [["Zr", "2g", 0, 0, 0.3643], ["Zr", "2h", "1/3", "2/3", 0.1745], ["Al", "1a", 0, 0, 0], ["P", "1d", "1/3", "2/3", 0.5], ["N", "2i", "2/3", "1/3", 0.2674]], "relaxed_in": "r²SCAN", "starting_structure": "a calculated one from the Open Quantum Materials Database"}, "ground_state": {"method": "r²SCAN", "program": "our DFT code", "energy_above_hull_meV_per_atom": 114, "magnetic_order": "none"}, "run_times": {"this_property": ["Our DFT code, r²SCAN single point with Bader charges (8 atoms, 900 k-points): 39 s on 4 vCPUs (Intel Xeon)."]}}